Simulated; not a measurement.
{"formula": "Zn3In2Te6", "space_group": "R3", "property": "phonon spectrum", "method": {"name": "harmonic phonons by finite displacements in r²SCAN+rVV10", "program": "The DFT code for the forces and phonopy 4.13 for the interpolation, with our own scripts for the force constants and sums", "known_error": "In our tests of r²SCAN on insulators without moments, the highest optical frequency at Γ, without any longitudinal shift, was typically 1.3% from the measured one (91 crystals) and the entropy at 298 K 1.2% (62), with nine in ten within about 6 and 4%, but one soft polar mode was 30% too low."}, "notes": ["The force constants are from frozen waves at 4 distinct wavevectors, on a superlattice that is at least 14 Å across.", "The LO–TO splitting is from Born charges and ε∞ found by perturbation theory with r²SCAN.", "The optical frequencies at Γ are without the shift of the longitudinal modes.", "The sums over the modes are given whether or not the crystal survives to each temperature, and leave out anharmonicity and thermal expansion.", "An instability between the calculated wavevectors could be missed, as could a weak one to a uniform strain.", "The Debye temperature is that of a Debye spectrum with the same mean frequency, and can lie far from the usual one, which rests on the sound waves.", "The dispersion's lines are in the reciprocal axes of the conventional cell, and run from Γ up to the wave that doubles the primitive cell. A point with * is interpolated, which is least sure for the lowest branches, and can make a real mode imaginary. At ζ = 0 the longitudinal modes have their shift for that direction.", "Wavevectors q are in the reciprocal axes of the conventional cell.", "The values leave out spin–orbit coupling.", "The remaining notes are on the crystal's structure and ground state.", "The gap in r²SCAN+rVV10 is typically 20 to 30% too narrow, by our tests.", "With spin–orbit coupling a gap in r²SCAN+rVV10 is usually too narrow, so it needn't be nearer the real one than the gap without."], "structure": {"cell": {"a": 7.488, "c": 21.419}, "sites": [["Zn", "9b", 0.0026, 0.3141, 0], ["In", "3a", 0, 0, 0.1635], ["In", "3a", 0, 0, 0.4965], ["Te", "3a", 0, 0, 0.2959], ["Te", "3a", 0, 0, 0.6279], ["Te", "3a", 0, 0, 0.949], ["Te", "9b", 0.0006, 0.296, 0.7892]], "relaxed_in": "r²SCAN+rVV10", "starting_structure": "a calculated one, made by putting other elements into a structure from the Materials Project or the Crystallography Open Database and relaxing it with the learned potential PET-OMat"}, "values": {"has_imaginary_modes": false, "highest_frequency_cm-1": 206, "optical_frequencies_at_gamma_cm-1": [36, 36, 49, 52, 52, 57, 67, 67, 76, 76, 102, 124, 124, 131, 133, 140, 144, 144, 157, 162, 162, 162, 167, 169, 169, 176, 176, 200, 200, 200], "highest_longitudinal_frequency_at_gamma_cm-1": 206, "frequencies_at_zone_boundary_cm-1": {"q = (0, 0, 3/2)": [27, 27, 33, 33, 54, 58, 58, 65, 65, 65, 72, 76, 76, 95, 112, 120, 120, 125, 140, 144, 144, 163, 163, 165, 167, 168, 168, 176, 176, 178, 199, 199, 205], "q = (0, 1/2, 1)": [35, 41, 42, 43, 50, 54, 56, 59, 59, 62, 65, 72, 76, 100, 105, 119, 122, 130, 141, 142, 150, 160, 161, 163, 167, 168, 170, 178, 179, 180, 198, 200, 206], "q = (1/2, 0, 1/2)": [36, 39, 40, 44, 47, 50, 52, 52, 57, 61, 65, 71, 76, 93, 109, 125, 130, 134, 140, 142, 149, 159, 160, 162, 165, 168, 169, 178, 179, 181, 199, 202, 206]}, "dispersion_cm-1": {"(ζ, 0, 0)": {"ζ = 0": [0, 0, 0, 36, 36, 49, 52, 52, 57, 67, 67, 76, 77, 102, 124, 124, 131, 133, 140, 144, 147, 157, 162, 162, 163, 167, 169, 175, 176, 182, 200, 200, 206], "ζ = 3/4*": [33, 37, 42, 46, 49, 53, 56, 58, 60, 62, 67, 68, 74, 94, 112, 120, 125, 131, 141, 144, 145, 161, 162, 164, 165, 168, 171, 175, 178, 180, 199, 200, 205], "ζ = 3/2": [35, 41, 42, 43, 50, 54, 56, 59, 59, 62, 65, 72, 76, 100, 105, 119, 122, 130, 141, 142, 150, 160, 161, 163, 167, 168, 170, 178, 179, 180, 198, 200, 206]}, "(ζ, ζ, 0)": {"ζ = 0": [0, 0, 0, 36, 36, 49, 52, 52, 57, 67, 67, 76, 77, 102, 124, 124, 131, 133, 140, 144, 147, 157, 162, 162, 163, 167, 169, 175, 176, 182, 200, 200, 206], "ζ = 1/3*": [31, 40, 43, 45, 46, 47, 52, 55, 56, 60, 65, 75, 79, 103, 111, 115, 127, 130, 141, 143, 148, 160, 161, 163, 165, 168, 169, 178, 179, 181, 199, 201, 206], "ζ = 1/2": [35, 41, 42, 43, 50, 54, 56, 59, 59, 62, 65, 72, 76, 100, 105, 119, 122, 130, 141, 142, 150, 160, 161, 163, 167, 168, 170, 178, 179, 180, 198, 200, 206]}, "(0, 0, ζ)": {"ζ = 0": [0, 0, 0, 36, 36, 50, 52, 52, 59, 67, 67, 76, 76, 103, 124, 124, 132, 134, 141, 144, 144, 162, 162, 162, 163, 169, 169, 176, 176, 178, 200, 200, 206], "ζ = 3/4*": [17, 17, 35, 36, 42, 49, 49, 60, 63, 69, 70, 74, 77, 98, 118, 124, 126, 128, 140, 143, 144, 162, 162, 164, 165, 168, 169, 176, 177, 178, 199, 200, 205], "ζ = 3/2": [27, 27, 33, 33, 54, 58, 58, 65, 65, 65, 72, 76, 76, 95, 112, 120, 120, 125, 140, 144, 144, 163, 163, 165, 167, 168, 168, 176, 176, 178, 199, 199, 205]}}, "density_of_states": {"bin_width_cm-1": 20, "percent_of_modes": [0, 6, 21, 13, 2, 5, 8, 11, 23, 6, 6]}, "mean_frequency_cm-1": 116, "mean_frequency_by_element_cm-1": {"Zn": 132, "In": 118, "Te": 108}, "debye_temperature_of_the_mean_frequency_K": 223, "widest_gap_cm-1": 16, "branch_groups": [{"branches": 13, "range_cm-1": [0, 79], "kinetic_energy_percent": {"Te": 58, "Zn": 21, "In": 20}}, {"branches": 8, "range_cm-1": [93, 150], "kinetic_energy_percent": {"Te": 70, "Zn": 27}}, {"branches": 9, "range_cm-1": [157, 182], "kinetic_energy_percent": {"Te": 44, "In": 35, "Zn": 22}}, {"branches": 3, "range_cm-1": [198, 206], "kinetic_energy_percent": {"Zn": 69, "Te": 29}}], "zero_point_energy_meV_per_atom": 21.6, "vibrational_free_energy_meV_per_atom": {"50 K": 20, "100 K": 13, "200 K": -15, "298 K": -55, "600 K": -221, "1000 K": -501}, "vibrational_entropy_J_per_K_mol_atoms": {"50 K": 8.1, "100 K": 19.0, "200 K": 34.0, "298 K": 43.5, "600 K": 60.7, "1000 K": 73.3}, "isochoric_heat_capacity_J_per_K_mol_atoms": {"50 K": 11.8, "100 K": 19.4, "200 K": 23.3, "298 K": 24.2, "600 K": 24.7, "1000 K": 24.9}, "isochoric_specific_heat_at_298_K_J_per_g_K": 0.223, "mean_on_site_force_constant_N_per_m": {"Zn": 80, "In": 118, "Te": 108}, "rms_displacement_along_one_axis_at_298_K_Å": {"Zn": 0.133, "In": 0.125, "Te": 0.117}, "rms_displacement_along_one_axis_at_0_K_Å": {"Zn": 0.052, "In": 0.043, "Te": 0.041}, "rms_displacement_by_axis_at_298_K_Å": {"Zn": {"c": 0.138, "perpendicular to c": 0.131}, "In": {"c": 0.125, "perpendicular to c": 0.126}, "Te": {"c": 0.119, "perpendicular to c": 0.116}}}, "ground_state": {"method": "r²SCAN+rVV10", "program": "dft", "energy_above_hull_meV_per_atom": 19, "magnetic_order": "none"}, "notes_on_the_results": {"notes": ["The zone's boundary is listed only where a wave doubles the cell. The softest mode there has 64% of its kinetic energy on Te, 19% on Zn and 17% on In, and moves the atoms mostly perpendicular to c."]}, "run_times": {"this_property": ["r²SCAN+rVV10 single point (11 atoms, 128 k-points): 27 s on 4 vCPUs (AMD EPYC).", "r²SCAN+rVV10 single point, 99 runs: from 13 s (11 atoms, 128 k-points) to 64 s (22 atoms, 64 k-points) on 16 vCPUs, summing to 62 min.", "r²SCAN DFPT permittivity and Born charges with their ground state (11 atoms, 81 k-points, 576-point k-mesh for the density and further k-points of its own for the field's response): 2.2 min on 16 vCPUs (Intel Xeon).", "phonopy, phonon spectrum and thermal properties from given force constants (11 atoms): 3 s on 4 vCPUs (AMD EPYC).", "phonopy, phonon density of states from given force constants (11 atoms): 2 s on 4 vCPUs (AMD EPYC).", "phonopy, phonon dispersion from given force constants (11 atoms): 1 s on 4 vCPUs (AMD EPYC).", "Together these used 17 vCPU-hours."]}}